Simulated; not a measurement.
{"formula": "K2Cu5(OH)4Cl8·2H2O", "space_group": "Pc", "property": "refractive index and optical absorption", "method": {"name": "r²SCAN by independent particles, moved to HSE06's gap, without excitons, local fields, phonons or spin–orbit coupling", "program": "dft", "known_error": "We have no test on magnets, and in our tests on 54 other crystals with direct gaps over 1.2 eV, it missed the refractive index measured below the gap by 3% on average."}, "notes": ["The onsets share the error of HSE06's gap. In our tests on nine magnetic oxides of copper, HSE06's gap was always wider than the measured one, by 1.4 eV on average.", "Coordinates of k are in the reciprocal axes of the conventional cell.", "The remaining notes are on the crystal's structure and ground state.", "r²SCAN can choose the wrong magnetic order, or give one to a crystal that really has none."], "caution": "Some of these results are doubtful; see the notes after them.", "structure": {"cell": {"a": 11.612, "b": 6.538, "c": 11.75, "beta": 91.72}, "sites": [["K", "2a", 0, 0.1396, 0], ["K", "2a", 0.1642, 0.3545, 0.6359], ["Cu", "2a", 0.3696, 0.242, 0.0128], ["Cu", "2a", 0.5723, 0.0946, 0.5548], ["Cu", "2a", 0.5834, 0.248, 0.8148], ["Cu", "2a", 0.6003, 0.4052, 0.0756], ["Cu", "2a", 0.8029, 0.2612, 0.6172], ["O", "2a", 0.0188, 0.3522, 0.2131], ["O", "2a", 0.1555, 0.1475, 0.4019], ["O", "2a", 0.4986, 0.3878, 0.9346], ["O", "2a", 0.5052, 0.1623, 0.1091], ["O", "2a", 0.6669, 0.3384, 0.5211], ["O", "2a", 0.673, 0.1164, 0.6961], ["H", "2a", 0.0465, 0.2484, 0.266], ["H", "2a", 0.1817, 0.2865, 0.3894], ["H", "2a", 0.2182, 0.0654, 0.3747], ["H", "2a", 0.4707, 0.4813, 0.4053], ["H", "2a", 0.483, 0.1497, 0.1881], ["H", "2a", 0.689, 0.3518, 0.4421], ["H", "2a", 0.7018, 0.014, 0.2253], ["H", "2a", 0.9448, 0.391, 0.2416], ["Cl", "2a", 0.2287, 0.3735, 0.9022], ["Cl", "2a", 0.2514, 0.1227, 0.142], ["Cl", "2a", 0.4466, 0.3482, 0.6817], ["Cl", "2a", 0.4564, 0.1096, 0.3946], ["Cl", "2a", 0.7152, 0.3879, 0.2353], ["Cl", "2a", 0.7221, 0.1509, 0.9483], ["Cl", "2a", 0.9215, 0.3756, 0.4863], ["Cl", "2a", 0.9394, 0.1296, 0.7293]], "relaxed_in": "r²SCAN", "starting_structure": "a measured one from the Crystallography Open Database"}, "values": {"refractive_index_at_long_wavelengths": 1.75, "electronic_permittivity": 3.07, "refractive_index_at_589_nm": 1.8, "refractive_index_at_589_nm_by_polarisation": {"along b": 1.74, "at 36° from c": 1.8, "at 38° from a": 1.87}, "birefringence_at_long_wavelengths": 0.105, "birefringence_at_589_nm": 0.127, "abbe_number": 16, "onset_of_direct_absorption_at_1_per_μm_eV": 3.12, "onset_above_band_gap_eV": 0.14, "onset_of_direct_absorption_at_10_per_μm_eV": 3.22, "direct_absorption_at_589_nm_per_μm": 0, "efficiency_of_an_ideal_solar_cell_0.5_μm_thick_by_direct_absorption_percent": 3.3}, "ground_state": {"method": "r²SCAN", "program": "dft", "energy_above_hull_meV_per_atom": 0, "magnetic_order": "ferrimagnetic"}, "notes_on_the_results": {"notes": ["Every transition is moved up by 1.98 eV, which makes the least direct gap 2.99 eV, as in HSE06. That is also its band gap.", "The transition across r²SCAN's least direct gap, at the zone-boundary point k = (0.5, 0, 0), is forbidden or nearly so: its Kane energy 2|p|²/m is under 0.01 eV. No transition at that point up to 3.0 eV higher has a mean Kane energy of 1 eV.", "Some polarisation reaches 1 per μm at 3.11 eV, and at 3.19 eV all of them do, a spread of 0.08 eV. The first polarisation lies along b and the last at 16° from c, 90° apart.", "Up to 10 eV, the mean ε₂, smoothed by 0.1 eV, has peaks of 1.4 at 4.2 eV, 1.3 at 5.3 eV and 1.5 at 6.2 eV.", "Sunlight (AM1.5G) offers 1.9 mA/cm² above the band gap of 2.99 eV, of which a film 500 nm thick on a mirror, with no reflection at its front, absorbs 1.3. With only the radiative loss of a perfect absorber with that gap, a film's efficiency would be 3.3%. That is as uncertain as the absorption near the edge.", "The shift exceeds the gap that it corrects, so the strength of the absorption near the edge is uncertain. Where that absorption is strong, the index is uncertain too, even at long wavelengths. In a magnet one shift for all transitions is crude, and those within an ion's own shell, which colour many such crystals, are missing.", "The remaining notes are on the crystal's structure and ground state.", "The crystal's relaxation began in space group P2_1/c with 58 atoms in the primitive cell, and didn't keep that symmetry.", "Without a U, the gap in r²SCAN of a compound with moments on an open d shell can be several times too narrow."]}, "run_times": {"this_property": ["HSE06 single point with band energies (58 atoms, 8 k-points, bands at 4 k-points, spin-polarised): 4.0 min on 32 vCPUs (Intel Xeon).", "r²SCAN single point with independent-particle optics (58 atoms, 54 k-points, 398 bands, k·p interpolation between the k-points, spin-polarised): 5.6 min on 16 vCPUs (AMD EPYC).", "r²SCAN single point with independent-particle optics (58 atoms, 54 k-points, 1 k-point for the optics, 75 empty bands, spin-polarised): 6.5 min on 16 vCPUs (AMD EPYC).", "Together these used 5.4 vCPU-hours."]}}